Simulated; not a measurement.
{"material": "amorphous C₄₄Si₃₆H₂₀ at 2.317 g/cm³", "nominal_atomic_percent": {"C": 44.0, "H": 20.0, "Si": 36.0}, "how_its_cells_were_made": "Learned potentials (NEPs) cooled 6 melts of about 118 atoms (starting temperature 3600 to 4000 K) at 7.9 to 34 K/ps, at the stated density. Of several coolings of each, the amorphous one of lowest energy was annealed by the learned potential PET-MAD. The amorphous ones were 6 from the NEP fitted to PBEsol. VASP, in r²SCAN+rVV10 without spin, then relaxed each glass's atoms at 0 K. Springs hindered gas molecules from forming while it was hot. The density is an input. So fast a quench leaves far more dangling bonds than a real film has, and the composition may really crystallise or unmix.", "cell": "Number 6 of 6. One cell's values scatter about the glass's.", "atoms_in_the_cell": {"C": 52, "H": 24, "Si": 42}, "structure": {"method": "A learned potential's quench, last relaxed in r²SCAN+rVV10 by our DFT code.", "cubic_cell_side_angstrom": 10.943, "positions_angstrom": {"C": [[2.22, 9.03, 8.88], [2.33, 1.85, 1.37], [1.19, 10.9, 6.68], [5.67, 10.65, 0.84], [5.44, 9.59, 6.47], [3.37, 7.34, 4.22], [5.42, 4.77, 4.87], [4.14, 5.66, 7.79], [3.01, 2.54, 4.24], [3.17, 3.62, 10.05], [10.42, 8.32, 8.89], [1.65, 1.04, 2.22], [2.24, 5.01, 5.27], [6.91, 6.05, 6.71], [7.31, 0.11, 3.45], [5.61, 2.98, 7.84], [9.1, 2.25, 8.79], [8.65, 0.23, 0.42], [5.04, 9.2, 9.65], [1.42, 7.21, 1.79], [7.62, 7.37, 4.23], [6.44, 8.13, 4.36], [1.52, 9.63, 4.08], [1.35, 5.86, 8.46], [10.01, 9.25, 2.56], [6.42, 5.26, 1.12], [10.51, 8.77, 10.42], [4.04, 2.18, 5.11], [3.49, 4.92, 2.28], [5.37, 2.42, 2.46], [10.13, 1.11, 3.1], [6.46, 2.47, 10.52], [0.72, 0.8, 9.93], [3.95, 0.55, 8.15], [0.37, 5.27, 7.49], [8.01, 9.9, 8.79], [3.83, 1.04, 9.63], [2.62, 9.69, 0.55], [10.29, 2.87, 0.53], [0.56, 4.12, 2.97], [3.53, 6.62, 10.42], [10.85, 6.79, 4.28], [4.7, 10.19, 3.56], [4.71, 7.78, 1.56], [7.58, 8.15, 0.36], [7.05, 0.22, 8.88], [4.23, 7.08, 7.42], [8.72, 4.57, 4.31], [1.36, 7.83, 6.43], [9.68, 9.23, 5.8], [3.84, 9.59, 6.2], [9.45, 6.31, 1.72]], "H": [[9.22, 4.13, 5.18], [0.7, 0.87, 8.84], [9.42, 3.49, 0.75], [10.28, 5.54, 7.77], [0.43, 2.86, 5.45], [7.89, 3.04, 1.83], [9.48, 1.73, 7.89], [7.34, 9.02, 8.76], [7.71, 6.16, 7.46], [9.84, 1.41, 4.11], [9.25, 10.22, 5.56], [7.61, 1.03, 3.96], [0.42, 4.18, 7.39], [1.36, 4.88, 0.46], [6.86, 2.47, 4.91], [0.03, 3.52, 10.9], [2.52, 10.05, 1.57], [3.22, 4.0, 0.13], [1.4, 0.77, 5.98], [2.92, 2.89, 7.43], [9.52, 3.26, 8.79], [8.36, 3.71, 3.73], [0.4, 0.3, 7.35], [2.68, 4.67, 6.21]], "Si": [[5.81, 7.64, 6.49], [5.5, 4.71, 6.93], [1.08, 7.72, 8.25], [10.06, 5.41, 3.22], [2.71, 10.28, 7.58], [7.21, 2.13, 8.75], [8.88, 10.81, 2.3], [3.24, 10.2, 4.56], [3.73, 5.48, 4.14], [6.59, 3.41, 1.21], [2.3, 1.87, 10.36], [5.91, 8.78, 0.39], [8.73, 9.41, 10.58], [5.57, 2.94, 4.31], [9.47, 8.14, 4.16], [4.15, 10.49, 10.71], [1.19, 9.88, 10.28], [4.76, 8.25, 3.31], [4.73, 5.97, 1.05], [6.9, 0.65, 10.77], [4.81, 2.7, 9.64], [1.42, 3.51, 4.55], [5.67, 0.48, 2.49], [0.06, 2.51, 2.18], [4.11, 2.08, 7.01], [1.67, 5.28, 1.85], [3.81, 7.99, 9.14], [0.49, 10.68, 2.91], [1.56, 7.73, 3.55], [9.36, 9.12, 7.73], [7.24, 5.61, 4.86], [5.49, 10.38, 8.25], [2.92, 7.84, 0.82], [10.52, 7.8, 1.27], [2.93, 5.31, 9.22], [3.16, 7.83, 6.05], [7.79, 6.49, 1.03], [6.24, 9.97, 4.64], [0.82, 6.17, 5.8], [9.88, 1.42, 10.41], [3.57, 2.98, 2.42], [0.62, 9.4, 5.74]]}}, "density": {"method": "It's an input.", "g_per_cm3": 2.32}, "pressure": {"method": "The static pressure at that density, in r²SCAN+rVV10 by our DFT code.", "known_error": "It was within 1.5 GPa of VASP's in 19 films. It depends on the quench, and isn't a prediction of a deposited film's stress.", "gpa": -5.6}, "thermal_conductivity": {"method": "Calculated by the harmonic theory of Allen and Feldman, in r²SCAN+rVV10 without spin, by our plane-wave PAW DFT code. That relaxed the cell's atoms again at its volume, to 0.003 eV/Å, and found its force constants by perturbation theory, at 500 eV and the k-point (¼, ¼, ¼). They were interpolated to 4×4×4 wavevectors. The long-ranged forces of the Born charges are left out in this cell, where the filled and empty levels at that k-point, which may be a defect's, lie within 0.5 eV, and the levels there are smeared by 0.05 eV. A mode's diffusivity sums its couplings to the others by the heat flux, and we gave that sum's delta function a Gaussian's standard deviation of 1.8 meV, which is four spacings of the lower half of the modes. The modes have Bose–Einstein statistics, and the structure is frozen at every temperature. Anharmonicity, the long free paths of sound waves, any electrons' heat and a film's interfaces are left out.", "known_error": "It failed its check, and can read far too low. For 17 films of silicon nitride, silicon and carbon at room temperature, it gave a median 0.7 of the measured value, and 0.4 to 1.0 for eight in ten. It told them apart no better than one constant does. Hydrogenated silicon came out at a third of the measured value, and a bulk diamond-like carbon at under a tenth. Three carbon films read 0.8 to 1.5 at room temperature, and 0.4 to 0.9 at 100 K.", "cautions": ["Some of these results are doubtful; see the notes after them."], "at_300_k_w_per_m_k": 0.95, "along_x_y_and_z_at_300_k_w_per_m_k": [0.986, 0.912, 0.952], "by_temperature_w_per_m_k": {"100 K": 0.39, "150 K": 0.609, "200 K": 0.765, "250 K": 0.874, "300 K": 0.95, "400 K": 1.05, "500 K": 1.1, "600 K": 1.13}, "notes_on_the_results": {"cautions": ["In this cell, halving or doubling the Gaussian changes the value at 100 K by 17%."]}}, "run_times": ["r²SCAN+rVV10 relaxation, perturbation theory and Allen–Feldman sums in our DFT code (118 atoms): 554 s on 16 vCPUs (AMD EPYC)."]}